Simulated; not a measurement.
{"formula": "Nb4AlC3", "space_group": "P6_3/mmc", "property": "dilute substitutional solute", "of": {"solute": "Si"}, "method": {"name": "r²SCAN supercell, relaxed in a fixed cell and corrected for its strain", "program": "dft", "known_error": "In pure non-magnetic metals, plain r²SCAN missed 22 measured heats of solution by 0.13 eV on average and up to 0.5, 32 changes of volume by 0.6 Å³ and up to 3.8, with transition metals' the worst, and 18 bindings with a vacancy by 0.07 eV and up to 0.2, and all three heats at saturation were 0.3 to 0.7 eV too high; no compound was checked."}, "notes": ["One atom of Si took the place of one of Al or C or Nb in a supercell of 112 atoms that repeats every 8.3 Å, and the atoms were relaxed in the fixed cell. Each of five unlike sites was calculated.", "An element's sites are numbered in the order in which the structure lists them."], "values": {"replaces": "Al", "heat_of_solution_from_its_element_eV": 0.04, "chemical_potential_of_the_replaced_atom_for_that_heat_from_its_element_eV": -0.49, "heat_of_solution_at_saturation_eV": 1.26, "change_of_volume_Å3_per_solute_atom": -2.5}, "structure": {"cell": {"a": 3.142, "c": 24.278}, "sites": [["Nb", "4e", 0, 0, 0.157], ["Nb", "4f", "1/3", "2/3", 0.0551], ["Al", "2c", "1/3", "2/3", 0.25], ["C", "2a", 0, 0, 0], ["C", "4f", "1/3", "2/3", 0.6083]], "relaxed_in": "r²SCAN", "starting_structure": "a calculated one from the Materials Project"}, "ground_state": {"method": "r²SCAN", "program": "dft", "energy_above_hull_meV_per_atom": 12, "magnetic_order": "none"}, "notes_on_the_results": {"notes": ["Its heat of solution on Al is 0.04 eV, counted from Si (space group Fd-3m). That is for the growth of the host that favours the solute most, with a chemical potential, counted from the element at 0 K, of −0.49 eV for Al, in equilibrium with solid NbAl₃ from the Materials Project, solid Nb₃Al₂C from the Materials Project and solid Nb₆C₅ (structure by analogy). The heat would be 2.19 eV on C2, 2.41 eV on C1, 3.46 eV on Nb1 and 3.66 eV on Nb2, in the growth that favours each. At saturation the heat on Al is 1.26 eV, with chemical potentials, counted from the elements at 0 K, of −1.23 eV for Si and −0.49 eV for Al, in equilibrium with solid NbAl₃ from the Materials Project, solid Nb₃Al₂C from the Materials Project, solid Nb₆C₅ (structure by analogy) and solid Nb₅Si₃ from the Materials Project. That heat depends on how stable solid Nb₆C₅ really is, for which only a predicted structure was used. The higher the heat at saturation, the less dissolves.", "With the Si on Al, relaxing moves the nearest atoms: 6 Nb by 0.05 Å inwards; 6 Al by 0.04 Å outwards. The Si stays on the site, and as nearest neighbours has 6 Nb at 2.85 Å and 6 Al at 3.18 Å. By the cell's stress and the host's bulk modulus, each atom of Si would shrink the crystal by 2.5 Å³, or 19% of a mean atom's volume. This state has no moments, and no run started with one on the solute.", "On C2 the Si would change the volume by +10.1 Å³, and has 6 Nb at 2.32 to 2.43 Å. On C1 it would change the volume by +10.7 Å³, and has 6 Nb at 2.40 Å. On Nb1 it would change the volume by −2.9 Å³, and has 3 C at 1.99 Å. On Nb2 it would change the volume by −4.4 Å³, and has 6 C at 2.00 to 2.27 Å.", "No site between the atoms was calculated. Each cell was relaxed again after the Si had been pushed 0.3 Å off its place, so that no symmetry could hold it. That gained no more than 0.02 eV. A lower form may still have been missed. Zero-point motion and the entropy of vibrations are left out."]}, "run_times": {"this_property": ["Choice of a supercell, 2 runs: 1 to 2 s each on 16 vCPUs (AMD EPYC).", "r²SCAN single point (16 atoms, 1,029 k-points): 64 s on 16 vCPUs (AMD EPYC).", "r²SCAN single point, 12 runs: from 63 s (16 atoms, 1,029 k-points) to 3.5 min (112 atoms, 147 k-points) on 16 vCPUs (AMD EPYC), summing to 26 min.", "r²SCAN relaxation in a fixed cell, 15 runs (112 atoms, 32 k-points): from 53 s (4 steps) to 3.9 min (6 steps) on 16 vCPUs, summing to 32 min.", "Together these used 16 vCPU-hours.", "Its runs, timed or not, include those on the perfect crystal, but not any shared ones behind its elements' energies and its competing phases."]}}